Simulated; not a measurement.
{"formula": "WMoTe2Se2", "space_group": "P-6m2", "property": "electric field gradients and quadrupole couplings", "method": {"name": "r²SCAN+rVV10", "program": "dft", "known_error": "In our tests on 74 crystals, 83 quadrupole couplings of various elements lay typically 10% from the measured ones, and within 25% four times in five, though small ones can be far off."}, "notes": ["The gradients are for atoms at rest. Vzz is the tensor's principal value of largest size. A coupling is the size of eQVzz/h, for the isotope's tabulated quadrupole moment Q (Stone, IAEA, INDC(NDS)-0833, 2021).", "Spin–orbit coupling is left out, which can move the gradients at and beside W and Te. In our tests it moved some heavy elements' by next to nothing, and Bi's in Bi₂Se₃ by over half.", "We haven't compared a gradient at W with measurement, so the known error doesn't cover it.", "The remaining notes are on the crystal's structure and ground state.", "The ground state's two gaps alone don't show whether spin–orbit coupling has inverted the bands.", "With spin–orbit coupling a gap in r²SCAN+rVV10 is usually too narrow, unless the bands are inverted, so it needn't be nearer the real one than the gap without."], "caution": "The crystal's structure or ground state is in some doubt; see the notes after the results.", "values": {"sites": {"W": {"Vzz_1e21_V_per_m2": -14.5, "asymmetry": 0.0}, "Mo": {"Vzz_1e21_V_per_m2": -8.61, "asymmetry": 0.0, "Vzz_axis": "along c", "isotope": "95Mo", "quadrupole_coupling_size_MHz": 4.58, "highest_NQR_line_MHz": 1.37}, "Te": {"Vzz_1e21_V_per_m2": -15.2, "asymmetry": 0.0}, "Se": {"Vzz_1e21_V_per_m2": -11.1, "asymmetry": 0.0}}}, "structure": {"cell": {"a": 3.419, "c": 13.643}, "sites": [["W", "1a", 0, 0, 0], ["Mo", "1d", "1/3", "2/3", 0.5], ["Te", "2h", "1/3", "2/3", 0.1354], ["Se", "2g", 0, 0, 0.3811]], "relaxed_in": "r²SCAN+rVV10", "starting_structure": "a calculated one from the Alexandria database"}, "ground_state": {"method": "r²SCAN+rVV10", "program": "dft", "energy_above_hull_meV_per_atom": 71, "magnetic_order": "none"}, "notes_on_the_results": {"notes": ["By Löwdin's projections, Mo's d orbitals hold 5.19 electrons, and dxy + dx²−y² − (dxz + dyz)/2 − dz² is −0.03, with z along the axis of Vzz. These counts move charge from anions to cations, so they compare only between sites with like neighbours, and to about 0.03 electron. A positive imbalance makes Vzz more positive, but uneven p orbitals, which aren't counted, often outweigh it.", "The remaining notes are on the crystal's structure and ground state.", "Another structure of this formula, one from the Materials Project in space group P-3m1, lies 37 meV per atom below the crystal.", "In r²SCAN+rVV10, a gap as narrow as this crystal's is often half the real one, or less."]}, "run_times": {"this_property": ["r²SCAN+rVV10 single point with electric field gradients (6 atoms, 363 k-points): 28 s on 4 vCPUs (Intel Xeon).", "r²SCAN+rVV10 single point (6 atoms, 363 k-points): 32 s on 4 vCPUs (Intel Xeon).", "Together these used 4.0 vCPU-minutes."]}}